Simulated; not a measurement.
{"series": "Loss of SH from MH3(SH) as a radical, in the gas", "what_changes": "the central atom, M", "about": "These values are gathered from the members' own records, and the series may have further members that aren't given here. A pair of members is compared in the methods that have both. The methods disagree on it if two put it in opposite orders, each by more than any stated margin, and it's otherwise too close to tell if one is within that margin. Signs are counted likewise. A percentage is null where the mean size is within the margin. Agreement between methods doesn't show that they're right.", "quantities": [{"quantity": "the reaction's enthalpy at 298 K, in kJ/mol", "methods_and_checks": ["Single points, in Gaussian bases, on PBE0-D3(BJ) structures, with shared vibrational and spin–orbit terms. CCSD(T) is in a triple-zeta basis, with MP2's correction to quadruple zeta. A member may never have been made. The check that follows covers only the members that are marked as within it. On 36 measured main-group bond enthalpies (nearly all to H, halogens or alkyls, and none of them to Ga or In), ωB97M-V is off by a mean of 10 kJ/mol (3.1%), and passes the marks that were set beforehand."], "members": [{"member": "SiH3(SH)", "ωB97M-V": 371.7, "PBE0-D3(BJ)": 359.3, "r²SCAN-D4": 351.3, "ωB97M(2)": 369.5, "CCSD(T)": 361.5}, {"member": "GeH3(SH)", "ωB97M-V": 322.1, "PBE0-D3(BJ)": 321.9, "r²SCAN-D4": 314.1, "ωB97M(2)": 327.5, "CCSD(T)": 321.7}, {"member": "SnH3(SH)", "ωB97M-V": 305.2, "PBE0-D3(BJ)": 303.2, "r²SCAN-D4": 295.8, "ωB97M(2)": 308.2, "CCSD(T)": 302.6}], "agreement": {"margin": 4.0, "all methods": {"on_each_member's_sign": {"agree": 3, "disagree": 0}, "on_each_pair's_order": {"agree": 3, "disagree": 0}}, "PBE0-D3(BJ) against ωB97M-V": {"on_each_member's_sign": {"agree": 3, "disagree": 0}, "on_each_pair's_order": {"agree": 3, "disagree": 0}, "mean_difference": -4.87, "mean_absolute_difference_as_percent_of_the_mean_size": 1.5, "mean_absolute_difference_in_changes_between_members_as_percent_of_their_mean_size": 18.3}, "r²SCAN-D4 against ωB97M-V": {"on_each_member's_sign": {"agree": 3, "disagree": 0}, "on_each_pair's_order": {"agree": 3, "disagree": 0}, "mean_difference": -12.6, "mean_absolute_difference_as_percent_of_the_mean_size": 3.8, "mean_absolute_difference_in_changes_between_members_as_percent_of_their_mean_size": 18.6}, "ωB97M(2) against ωB97M-V": {"on_each_member's_sign": {"agree": 3, "disagree": 0}, "on_each_pair's_order": {"agree": 3, "disagree": 0}, "mean_difference": 2.07, "mean_absolute_difference_as_percent_of_the_mean_size": 1.1, "mean_absolute_difference_in_changes_between_members_as_percent_of_their_mean_size": 11.4}, "CCSD(T) against ωB97M-V": {"on_each_member's_sign": {"agree": 3, "disagree": 0}, "on_each_pair's_order": {"agree": 3, "disagree": 0}, "mean_difference": -4.4, "mean_absolute_difference_as_percent_of_the_mean_size": 1.3, "mean_absolute_difference_in_changes_between_members_as_percent_of_their_mean_size": 14.7}}}, {"quantity": "the length of the bond that breaks, in Å", "methods_and_checks": ["Relaxed in PBE0-D3(BJ), in the DFT code. On 33 measured gas-phase bond lengths, PBE0-D3(BJ) is off by a mean of 0.009 Å (0.5%), and passes the marks that were set beforehand."], "members": [{"member": "SiH3(SH)", "PBE0-D3(BJ)": 2.139}, {"member": "GeH3(SH)", "PBE0-D3(BJ)": 2.222}, {"member": "SnH3(SH)", "PBE0-D3(BJ)": 2.408}]}]}